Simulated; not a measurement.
{"formula": "Zr2Mo4C3As3", "space_group": "C2/c", "property": "Bader charges", "method": {"name": "r²SCAN, with Bader's analysis of the density", "program": "our DFT code", "known_error": "In our tests on over 100 crystals, our DFT code's and VASP's mean charges of an element differed by 0.01 e in the median, and by about 0.3 e at most, in perchlorates, where our DFT code's match a calculation with all the electrons."}, "notes": ["A Bader charge is not an oxidation state: in a salt it's usually smaller, and in an alloy it also counts how the atoms share the space.", "Our own script averages the atoms' charges, and gives any maximum of the density on a bond between two like atoms of a non-metal or metalloid to those atoms.", "Electrons between the atoms, as in an electride, count as an atom's unless the density has a maximum there."], "values": {"mean_charges_e": {"Zr": 1.8, "Mo": 1.07, "C": -1.66, "As": -0.97}, "mean_basin_volumes_Å3": {"Zr": 12.1, "Mo": 13.2, "C": 11.2, "As": 20.2}}, "structure": {"cell": {"a": 9.918, "b": 5.756, "c": 12.422, "beta": 105.26}, "sites": [["Zr", "8f", 0.0487, 0.0828, 0.8944], ["Mo", "8f", 0.1126, 0.4198, 0.0855], ["Mo", "8f", 0.2198, 0.4169, 0.4151], ["C", "4c", 0.25, 0.25, 0], ["C", "8f", 0.0829, 0.2498, 0.5002], ["As", "4e", 0, 0.555, 0.25], ["As", "8f", 0.1811, 0.0996, 0.2486]], "relaxed_in": "r²SCAN", "starting_structure": "a calculated one from the Open Quantum Materials Database"}, "ground_state": {"method": "r²SCAN", "program": "our DFT code", "energy_above_hull_meV_per_atom": 80, "magnetic_order": "none"}, "run_times": {"this_property": ["Our DFT code, r²SCAN single point with Bader charges (24 atoms, 288 k-points): 47 s on 16 vCPUs (Intel Xeon)."]}}